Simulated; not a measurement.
{"formula": "Li2PbSiSeS3", "space_group": "Cm", "property": "spin–orbit splittings at the band edges", "method": {"name": "r²SCAN with spin–orbit coupling", "program": "dft", "known_error": "In our tests on 11 semiconductors with no atom heavier than tellurium, r²SCAN's split-off energies were typically 5% under the measured ones (in Carrier and Wei, arXiv:cond-mat/0403409), while its gaps are usually too narrow, and its spin splittings have had only one test against measurement (Sakano et al., arXiv:1205.3005)."}, "notes": ["The bands, and so the gap, were made self-consistent with spin–orbit coupling, with no atom moved.", "Coordinates of k are in the reciprocal axes of the conventional cell.", "The remaining notes are on the crystal's structure and ground state.", "The gap in r²SCAN is typically 20 to 30% too narrow, by our tests.", "With spin–orbit coupling a gap in r²SCAN is usually too narrow, so it needn't be nearer the real one than the gap without."], "values": {"r²SCAN_gap_without_the_coupling_eV": 2.45, "r²SCAN_gap_with_the_coupling_eV": 1.58, "valence_top_at": "near k = (0.46, 0.53, −0.49)", "conduction_bottom_at": "near k = (0.04, 0.75, 0.34)", "valence_spin_splitting_meV": 3, "valence_spin_splitting_coefficient_α_eV_Å": 0.1, "conduction_spin_splitting_meV": 790}, "structure": {"cell": {"a": 7.922, "b": 9.161, "c": 6.066, "beta": 129.62}, "sites": [["Li", "4b", 0, 0.2417, 0], ["Pb", "2a", 0.5013, 0, 0.521], ["Si", "2a", 0.9707, 0, 0.4809], ["Se", "2a", 0.3316, 0, 0.8786], ["S", "2a", 0.9397, 0, 0.1056], ["S", "4b", 0.3229, 0.3094, 0.4926]], "relaxed_in": "r²SCAN", "starting_structure": "a calculated one from the Open Quantum Materials Database"}, "ground_state": {"method": "r²SCAN", "program": "dft", "energy_above_hull_meV_per_atom": 24, "magnetic_order": "none"}, "notes_on_the_results": {"notes": ["Without the coupling, neither edge is a threefold level that lies clear of the other bands, so no split-off energy is given.", "Spins at the valence edge: the band's two branches lie 3.2 meV apart. The edge lies 0.035 Å⁻¹ from the zone-boundary point k = (0.5, 0.5, −0.5), where time reversal makes them meet, and under 1 meV higher than the band there. Near that point they part by 2αk, with a linear coefficient α of 0.10 eV Å roughly along [0 0 1], under 0.05 roughly along [2 1 2], and next to nothing at right angles to both. The edge was found in a direction in which α is under 0.05 eV Å. The spins mix Rashba's pattern with a radial one. Their component along any one axis makes up at most 86% of their squared length, with each direction of k weighted by its splitting squared. The points that are equivalent to it, or nearly, have other axes, and over them all the share is 78%. Rashba's pattern makes up 63% of the spins' squared length, with the same weights.", "Spins at the conduction edge: the band's two branches lie 786 meV apart. The edge is a valley away from the k-points at which time reversal makes them meet, so it has no linear coefficient."]}, "run_times": {"this_property": ["r²SCAN+SOC single point with band energies (8 atoms, 60 k-points, with a search for the band edges over many further k-points): 11 s on 16 vCPUs (AMD EPYC)."]}}